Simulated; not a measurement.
{"series": "Rh(C2H5)(PF3)2* → Rh(PF3)2* + C2H5*, on the clean faces of conductors", "what_changes": "the face", "about": "These values are gathered from the members' own records, and the series may have further members that aren't given here. A pair of members is compared in the methods that have both. The methods disagree on it if two put it in opposite orders, each by more than any stated margin, and it's otherwise too close to tell if one is within that margin. Signs are counted likewise. A percentage is null where the mean size is within the margin. Agreement between methods doesn't show that they're right.", "quantities": [{"quantity": "the reaction's energy, in eV", "methods_and_checks": ["Plane-wave PAW DFT. rev-vdW-DF2 made the structures and vibrations, from starts that learned potentials proposed, and r²SCAN+rVV10, optB88-vdW and RPBE are single points on those structures. optB88-vdW is close kin to rev-vdW-DF2, so their agreement shows little, and RPBE has no dispersion, so it binds large fragments too weakly. A star marks what is adsorbed. Each fragment is alone in its cell on a clean face, where a film that grows is crowded and rough. Energies are electronic, with no zero-point energy unless they say so. Against 9 binding energies of H, O and small molecules on Ru, Rh and Ir, derived from measurements, the mean absolute error was 0.33 eV (29% of the mean size) in rev-vdW-DF2, 0.49 (43%) in r²SCAN+rVV10, 0.33 (29%) in optB88-vdW and 0.29 (25%) in RPBE. In rev-vdW-DF2, all of them were too strong. RPBE's error is mostly that of NH₃ and two alkanes, which it binds too weakly or not at all. In rev-vdW-DF2, 7 differences between them of over 0.2 eV (0.61 on average) were 25% off, and 100% had the right sign. So rev-vdW-DF2 missed our pass mark (0.2 eV and 25%, with differences under 50% off and 85% right in sign). Trends between faces are barely tested. No measured case had a halogen, a precursor or a large ligand, or was on Mo or a compound. In all 26 whole reactions that were checked against tabulated enthalpies (of metal halides, carbonyls and RuO₄), all four methods put the way from the gaseous precursor to the film too far uphill, by a mean 1.6 to 1.9 eV a molecule (47% to 57% of the mean size). Their spread doesn't show this error, and how it's shared among the steps is unknown."], "members": [{"member": "Rh(111)", "rev-vdW-DF2": 0.08, "r²SCAN+rVV10": 0.19, "optB88-vdW": 0.06, "RPBE": -0.11}, {"member": "RhAl(110)", "rev-vdW-DF2": -0.41, "r²SCAN+rVV10": -0.37, "optB88-vdW": -0.41, "RPBE": -0.58}], "agreement": {"margin": 0.05, "all methods but RPBE": {"on_each_member's_sign": {"agree": 2, "disagree": 0}, "on_each_pair's_order": {"agree": 1, "disagree": 0}}, "all methods": {"on_each_member's_sign": {"agree": 1, "disagree": 1}, "on_each_pair's_order": {"agree": 1, "disagree": 0}}, "r²SCAN+rVV10 against rev-vdW-DF2": {"on_each_member's_sign": {"agree": 2, "disagree": 0}, "on_each_pair's_order": {"agree": 1, "disagree": 0}, "mean_difference": 0.075, "mean_absolute_difference_as_percent_of_the_mean_size": 30.6, "mean_absolute_difference_in_changes_between_members_as_percent_of_their_mean_size": 14.3}, "optB88-vdW against rev-vdW-DF2": {"on_each_member's_sign": {"agree": 2, "disagree": 0}, "on_each_pair's_order": {"agree": 1, "disagree": 0}, "mean_difference": -0.01, "mean_absolute_difference_as_percent_of_the_mean_size": 4.1, "mean_absolute_difference_in_changes_between_members_as_percent_of_their_mean_size": 4.1}, "RPBE against rev-vdW-DF2": {"on_each_member's_sign": {"agree": 1, "disagree": 1}, "on_each_pair's_order": {"agree": 1, "disagree": 0}, "mean_difference": -0.18, "mean_absolute_difference_as_percent_of_the_mean_size": 73.5, "mean_absolute_difference_in_changes_between_members_as_percent_of_their_mean_size": 4.1}}}, {"quantity": "the barrier, as the rise from the reactants to the highest of them, the top and the products, in eV", "methods_and_checks": ["Plane-wave PAW DFT. rev-vdW-DF2 made the structures and vibrations, from starts that learned potentials proposed, and r²SCAN+rVV10, optB88-vdW and RPBE are single points on those structures. optB88-vdW is close kin to rev-vdW-DF2, so their agreement shows little, and RPBE has no dispersion, so it binds large fragments too weakly. A star marks what is adsorbed. Each fragment is alone in its cell on a clean face, where a film that grows is crowded and rough. Energies are electronic, with no zero-point energy unless they say so. Against 15 barriers of small molecules on Ru, Rh, Ir and NiAl, derived from measurements (three are those of functionals that match molecular beams, one of them RPBE), the mean absolute error was 0.41 eV (46% of the mean size) in rev-vdW-DF2, 0.50 (55%) in r²SCAN+rVV10, 0.35 (39%) in optB88-vdW and 0.16 (18%) in RPBE. On average rev-vdW-DF2 put the 7 from the gas 0.56 eV (77%) too low, the 5 splittings on the surface 0.29 eV (31%) too low and the 3 recombinations 0.28 eV (22%) too high. In rev-vdW-DF2, 29 differences between them of over 0.2 eV (0.87 on average) were 58% off, and 86% had the right sign. So rev-vdW-DF2 missed our pass mark (0.2 eV and 25%, with differences under 50% off and 85% right in sign). RPBE met it. Trends between faces are barely tested. No measured case had a halogen, a precursor or a large ligand, or was on Mo or a silicide. In all 26 whole reactions that were checked against tabulated enthalpies (of metal halides, carbonyls and RuO₄), all four methods put the way from the gaseous precursor to the film too far uphill, by a mean 1.6 to 1.9 eV a molecule (47% to 57% of the mean size). Their spread doesn't show this error, and how it's shared among the steps is unknown."], "members": [{"member": "Rh(111)", "rev-vdW-DF2": 0.47, "r²SCAN+rVV10": 0.46, "optB88-vdW": 0.5, "RPBE": 0.67}, {"member": "RhAl(110)", "rev-vdW-DF2": 0.34, "r²SCAN+rVV10": 0.31, "optB88-vdW": 0.36, "RPBE": 0.42}], "agreement": {"margin": 0.05, "all methods but RPBE": {"on_each_member's_sign": {"agree": 2, "disagree": 0}, "on_each_pair's_order": {"agree": 1, "disagree": 0}}, "all methods": {"on_each_member's_sign": {"agree": 2, "disagree": 0}, "on_each_pair's_order": {"agree": 1, "disagree": 0}}, "r²SCAN+rVV10 against rev-vdW-DF2": {"on_each_member's_sign": {"agree": 2, "disagree": 0}, "on_each_pair's_order": {"agree": 1, "disagree": 0}, "mean_difference": -0.02, "mean_absolute_difference_as_percent_of_the_mean_size": 4.9, "mean_absolute_difference_in_changes_between_members_as_percent_of_their_mean_size": 15.4}, "optB88-vdW against rev-vdW-DF2": {"on_each_member's_sign": {"agree": 2, "disagree": 0}, "on_each_pair's_order": {"agree": 1, "disagree": 0}, "mean_difference": 0.025, "mean_absolute_difference_as_percent_of_the_mean_size": 6.2, "mean_absolute_difference_in_changes_between_members_as_percent_of_their_mean_size": 7.7}, "RPBE against rev-vdW-DF2": {"on_each_member's_sign": {"agree": 2, "disagree": 0}, "on_each_pair's_order": {"agree": 1, "disagree": 0}, "mean_difference": 0.14, "mean_absolute_difference_as_percent_of_the_mean_size": 34.6, "mean_absolute_difference_in_changes_between_members_as_percent_of_their_mean_size": 92.3}}}]}